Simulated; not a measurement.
{"formula": "Bi2NiSnO6", "space_group": "P2_1/c", "property": "refractive index and optical absorption", "method": {"name": "r²SCAN+U by independent particles, moved to HSE06's gap, without excitons, local fields, phonons or spin–orbit coupling", "program": "dft", "known_error": "We have no test on magnets, and in our tests on 54 other crystals with direct gaps over 1.2 eV, it missed the refractive index measured below the gap by 3% on average."}, "notes": ["In a magnet one shift for all transitions is crude, and those within an ion's own shell, which colour many such crystals, are missing. If p, d or f levels of Bi form a band edge, spin–orbit coupling mixes them, which can brighten a weak or forbidden transition, though not one that parity forbids.", "Spin–orbit coupling, which is left out, narrows the band gap by an estimated 0.29 eV, and may move the onsets by as much.", "The onsets share the error of HSE06's gap. In our tests on 44 magnetic insulators of 3d metals, HSE06 missed the measured gap, mostly an edge of absorption, by 0.7 eV on average, and was usually too wide.", "Coordinates of k are in the reciprocal axes of the conventional cell.", "The remaining notes are on the crystal's structure and ground state.", "In our tests on oxides of divalent Mn or Ni, the gap in r²SCAN with a U was mostly too narrow, by up to 1.8 eV.", "With spin–orbit coupling a gap in r²SCAN+U is usually too narrow, so it needn't be nearer the real one than the gap without.", "r²SCAN+U can choose the wrong magnetic order, or give one to a crystal that really has none."], "structure": {"cell": {"a": 5.491, "b": 5.839, "c": 9.589, "beta": 124.41}, "sites": [["Bi", "4e", 0.2409, 0.0483, 0.7507], ["Ni", "2a", 0, 0, 0], ["Sn", "2d", 0.5, 0, 0.5], ["O", "4e", 0.1365, 0.1863, 0.4514], ["O", "4e", 0.2707, 0.6953, 0.4495], ["O", "4e", 0.3621, 0.0346, 0.25]], "relaxed_in": "r²SCAN+U (U = 2.4 eV on Ni)", "starting_structure": "a calculated one from the Alexandria database"}, "values": {"refractive_index_at_long_wavelengths": 2.36, "electronic_permittivity": 5.57, "refractive_index_at_589_nm": 2.45, "refractive_index_at_589_nm_by_polarisation": {"along b": 2.43, "at 7° from c": 2.46, "nearly perpendicular to the bc plane": 2.47}, "birefringence_at_long_wavelengths": 0.038, "birefringence_at_589_nm": 0.041, "abbe_number": 20, "onset_of_direct_absorption_at_1_per_μm_eV": 4.0, "onset_above_band_gap_eV": 0.2, "onset_of_direct_absorption_at_10_per_μm_eV": 4.17, "direct_absorption_at_589_nm_per_μm": 0, "efficiency_of_an_ideal_solar_cell_0.5_μm_thick_by_direct_absorption_percent": 0.0}, "ground_state": {"method": "r²SCAN+U", "program": "dft", "energy_above_hull_meV_per_atom": 61, "magnetic_order": "antiferromagnetic"}, "notes_on_the_results": {"notes": ["Every transition is moved up by 0.80 eV, which makes the least direct gap 3.92 eV, as in HSE06. The band gap in HSE06 is 3.79 eV, and without phonons nothing is absorbed between the two.", "The transition across r²SCAN+U's least direct gap, at a point near k = (0.3, 0.43, −0.36), is weak: its Kane energy 2|p|²/m is 0.04 eV, as a mean over polarisations. The first transition at that point whose mean Kane energy is 1 eV or more lies 1.66 eV higher.", "The polarisations' onsets lie close together: their spread, from where one reaches 1 per μm to where all do, is 0.06 eV.", "Up to 11 eV, the mean ε₂, smoothed, has a peak of 8.7 at 6.5 eV."]}, "run_times": {"this_property": ["HSE06 single point with band energies (20 atoms, 36 k-points, bands at 11 k-points, spin-polarised): 1.7 min on 16 vCPUs (AMD EPYC).", "r²SCAN+U single point with independent-particle optics, 2 runs (20 atoms, 150 k-points, spin-polarised): 51 s (1 k-point for the optics, 41 empty bands) and 29 min (67 empty bands) on 16 vCPUs (AMD EPYC).", "Together these used 8.4 vCPU-hours."]}}